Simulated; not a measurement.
{"material": "amorphous Si₂₄Ge₂₂S₄₈Te₆", "family": "infrared chalcogenide glasses", "design": {"base": "S", "second": "Ge", "second_percent": 22, "third": "Si", "third_percent": 24, "fourth": "Te", "fourth_percent": 6}, "nominal_atomic_percent": {"Ge": 22.0, "S": 48.0, "Si": 24.0, "Te": 6.0}, "method": "One cell of this glass, which learned potentials quenched from the melt and DFT then relaxed. One cell's values scatter about the glass's. The melts were cooled under a load, which was chosen to bring six trial glasses near their measured densities. So fast a quench leaves more disorder than a real glass has, and the composition may really crystallise or unmix. VASP then calculated the cells in r²SCAN+rVV10 at one k-point, without spin. A cell counts as relaxed if no force is over 0.15 eV/Å. A learned potential proposes how the ions follow a strain or a field, and directions in which it slides are pinned. That can leave one cell's modulus a fifth too high. The moduli are Voigt's averages, an upper bound. Neighbours are counted within 0.4 Å of the sum of their covalent radii but not across four-membered rings, and their means are over the atoms. The mean bond length averages each kind of bond's median. The formation energy is from the elements' crystals and molecules, whose runs had their own cutoff and k-meshes, with no correction. The electrons' responses are plain r²SCAN's. The spectrum is of independent electrons on a finer mesh, with the empty bands raised by HSE06's shift. Tauc's line is fitted where α is 100,000 to 400,000 per cm. The index is at 1550 nm, from that spectrum alone. The index leaves out the defects' absorption, below the Tauc gap or under 0.25 eV in r²SCAN. A nearly gapless cell's index can be a fifth from the others'.", "check_against_measurements": {"summary": "Against measurements on chalcogenide films and glasses, this method's mean error, and its root-mean-square error in a change, were: density 3% low and 4% (32 cases, and 1 with no value); Young's modulus 14% low and 20% (32 cases); index 7% high and 11% (18 cases); dielectric constant κ 4% high and 24% (8 cases, and 2 with no value); Tauc gap 22% low and 29% (27 cases). Over amorphous materials of all sorts, they were 1% high and 2% for 50 bond lengths, and 1% high and 13% for 53 coordination numbers. Between like materials the Tauc gap did no better than predicting no change. There were too few cases to judge dielectric constant κ. No formation energy or thermal conductivity was compared.", "properties": {"density": {"bar": "met", "least_change_taken_as_resolved": "10%"}, "Young's modulus": {"bar": "missed, with an error in a change of 20%, against a bar of 13% and 44% for predicting no change", "least_change_taken_as_resolved": "22%"}, "refractive index": {"bar": "missed, with an error in a change of 11%, against a bar of 3.5% and 22% for predicting no change", "least_change_taken_as_resolved": "13%"}, "mean bond length": {"bar": "missed, with an error in a change of 2.7% among films, against a bar of 2% and 22% for predicting no change", "least_change_taken_as_resolved": "4%"}, "mean coordination number": {"bar": "missed, with an error in a change of 13% (15% among films), against a bar of 10% and 69% for predicting no change", "least_change_taken_as_resolved": "17%"}}, "failed": {"Tauc gap, between like materials": "an error in a change of 29%, against a bar of 9% and 24% for predicting no change"}}, "atoms_in_the_cell": {"Ge": 22, "S": 48, "Si": 24, "Te": 6}, "density_g_per_cm3": 2.764, "youngs_modulus_gpa": 20.492, "mean_coordination": 2.9, "mean_bond_length_angstrom": 2.294, "formation_energy_ev_per_atom": -0.372, "static_dielectric_constant": 8.872, "refractive_index": 2.527, "tauc_gap_ev": 1.704, "bulk_modulus_gpa": 11.813, "shear_modulus_gpa": 8.462, "electronic_dielectric_constant": 6.011, "hse06_gap_between_levels_at_gamma_ev": 1.25, "failures": [], "structure_from_the_learned_potential": {"cubic_cell_side_angstrom": 14.015, "positions_angstrom": {"Ge": [[0.428, 14.013, 9.333], [2.158, 0.976, 10.768], [7.92, 13.065, 9.288], [5.935, 2.595, 9.691], [0.228, 4.152, 9.856], [13.901, 10.472, 7.724], [10.394, 13.098, 8.985], [1.288, 3.032, 11.75], [3.867, 1.298, 9.052], [12.293, 5.279, 13.325], [6.846, 0.795, 13.529], [12.831, 1.305, 0.343], [11.652, 0.134, 12.542], [8.114, 1.532, 9.515], [0.873, 13.541, 5.216], [12.122, 0.482, 10.141], [9.421, 0.994, 13.149], [2.843, 2.112, 6.777], [13.524, 6.038, 11.243], [1.726, 11.967, 8.69], [12.026, 2.925, 9.102], [4.354, 10.89, 10.746]], "S": [[1.159, 1.113, 3.514], [0.005, 6.702, 7.233], [0.613, 9.722, 5.629], [3.293, 13.856, 5.678], [4.53, 12.418, 12.503], [1.905, 7.308, 1.665], [6.784, 10.84, 4.296], [5.368, 8.083, 2.2], [9.893, 9.312, 12.455], [11.028, 13.761, 6.854], [9.79, 11.3, 5.438], [1.363, 13.277, 13.762], [0.693, 9.722, 13.688], [12.735, 7.916, 10.362], [4.432, 13.654, 2.442], [11.905, 13.647, 3.592], [5.005, 4.241, 6.778], [6.754, 10.159, 13.891], [1.208, 3.993, 1.309], [2.05, 4.463, 8.452], [4.664, 5.065, 1.084], [4.257, 2.67, 3.615], [8.054, 8.759, 6.929], [0.196, 11.86, 2.505], [9.799, 2.129, 4.609], [9.777, 5.764, 5.749], [2.86, 4.564, 12.268], [3.215, 10.663, 1.519], [3.861, 8.262, 12.977], [1.837, 11.25, 10.905], [6.959, 2.098, 1.477], [4.831, 6.051, 9.985], [7.059, 7.05, 13.063], [7.462, 9.474, 10.393], [8.556, 12.515, 11.53], [1.988, 7.723, 9.953], [7.789, 5.75, 8.392], [11.371, 8.785, 6.537], [10.795, 10.84, 9.402], [3.195, 5.986, 4.243], [3.748, 1.91, 0.129], [12.602, 7.062, 4.06], [8.569, 13.284, 2.692], [9.314, 8.4, 3.588], [7.511, 13.906, 6.01], [6.538, 6.524, 4.867], [8.989, 2.536, 7.681], [3.741, 7.498, 7.094]], "Si": [[12.78, 13.246, 1.674], [3.224, 0.805, 3.784], [3.059, 3.926, 0.246], [9.264, 10.624, 10.845], [5.68, 8.334, 0.092], [1.364, 11.422, 0.798], [7.971, 6.673, 6.469], [4.965, 1.645, 1.894], [3.816, 6.595, 2.291], [0.189, 8.187, 8.787], [10.122, 0.679, 3.1], [8.188, 12.419, 4.625], [8.452, 9.706, 5.042], [8.938, 2.665, 11.504], [4.673, 6.107, 5.777], [13.915, 3.351, 13.71], [9.366, 0.953, 6.349], [5.896, 4.771, 8.644], [13.28, 8.118, 5.812], [2.581, 13.001, 12.023], [7.801, 8.956, 12.446], [10.716, 7.508, 4.958], [2.503, 8.946, 0.465], [3.092, 6.337, 8.796]], "Te": [[0.221, 1.464, 7.168], [6.507, 3.287, 12.182], [10.538, 2.384, 1.229], [11.548, 11.944, 13.942], [10.722, 4.487, 11.085], [4.415, 12.692, 8.599]]}}, "structure_relaxed_by_dft": {"cubic_cell_side_angstrom": 14.009, "positions_angstrom": {"Ge": [[0.416, 13.973, 9.237], [2.118, 0.946, 10.723], [7.898, 13.121, 9.305], [5.908, 2.658, 9.718], [0.21, 4.13, 9.828], [13.941, 10.443, 7.714], [10.375, 13.138, 8.969], [1.277, 3.013, 11.727], [3.875, 1.294, 9.047], [12.298, 5.231, 13.346], [6.906, 0.792, 13.516], [12.89, 1.24, 0.33], [11.654, 0.093, 12.531], [8.087, 1.59, 9.515], [0.84, 13.542, 5.231], [12.113, 0.498, 10.128], [9.47, 1.046, 13.126], [2.933, 2.027, 6.724], [13.482, 6.052, 11.197], [1.793, 11.968, 8.621], [12.025, 2.968, 9.048], [4.388, 10.864, 10.785]], "S": [[1.209, 1.072, 3.489], [13.979, 6.637, 7.253], [0.579, 9.665, 5.593], [3.3, 13.759, 5.659], [4.516, 12.438, 12.512], [1.893, 7.304, 1.658], [6.815, 10.822, 4.259], [5.36, 8.069, 2.191], [9.87, 9.328, 12.413], [10.984, 13.865, 6.865], [9.807, 11.313, 5.451], [1.375, 13.269, 13.76], [0.688, 9.723, 13.658], [12.657, 7.936, 10.33], [4.481, 13.619, 2.429], [11.949, 13.676, 3.61], [4.931, 4.305, 6.841], [6.733, 10.156, 13.884], [1.229, 3.968, 1.298], [2.079, 4.438, 8.485], [4.662, 5.042, 1.11], [4.296, 2.619, 3.623], [8.087, 8.781, 6.948], [0.211, 11.826, 2.516], [9.787, 2.133, 4.593], [9.731, 5.753, 5.774], [2.89, 4.528, 12.242], [3.205, 10.64, 1.514], [3.853, 8.254, 12.962], [1.86, 11.242, 10.866], [7.007, 2.066, 1.487], [4.819, 6.138, 10.02], [7.039, 7.059, 13.022], [7.429, 9.493, 10.371], [8.526, 12.521, 11.533], [1.878, 7.644, 10.034], [7.78, 5.772, 8.434], [11.358, 8.738, 6.565], [10.746, 10.859, 9.351], [3.18, 6.004, 4.254], [3.796, 1.888, 0.117], [12.573, 6.996, 4.087], [8.63, 13.252, 2.663], [9.327, 8.4, 3.601], [7.465, 13.882, 5.957], [6.495, 6.562, 4.934], [8.775, 2.581, 7.586], [3.658, 7.529, 7.144]], "Si": [[12.783, 13.198, 1.696], [3.263, 0.753, 3.783], [3.079, 3.893, 0.234], [9.234, 10.636, 10.812], [5.671, 8.327, 0.083], [1.362, 11.41, 0.79], [7.952, 6.696, 6.509], [5.008, 1.614, 1.889], [3.802, 6.588, 2.287], [0.146, 8.152, 8.773], [10.147, 0.672, 3.113], [8.208, 12.408, 4.595], [8.476, 9.715, 5.048], [8.987, 2.719, 11.498], [4.62, 6.159, 5.825], [13.936, 3.319, 13.698], [9.278, 0.979, 6.321], [5.864, 4.84, 8.683], [13.258, 8.065, 5.825], [2.564, 12.981, 12.002], [7.777, 8.972, 12.421], [10.697, 7.483, 4.981], [2.491, 8.939, 0.454], [3.061, 6.332, 8.843]], "Te": [[0.275, 1.543, 7.139], [6.553, 3.327, 12.217], [10.587, 2.36, 1.24], [11.504, 11.911, 13.975], [10.751, 4.569, 11.072], [4.555, 12.702, 8.63]]}}, "run_times": ["melt and quench on a learned NEP in LAMMPS, and an anneal on PET-MAD-S 1.6, 6 runs (100 atoms): 1,001 to 1,395 s each on 4 vCPUs (AMD EPYC).", "r²SCAN+rVV10 relaxation in VASP, 6 runs (100 atoms): 338 to 1,427 s each on 16 vCPUs (AMD EPYC).", "r²SCAN response to a field in VASP, with no result: 3,359 s on 16 vCPUs (Intel Xeon).", "r²SCAN+rVV10 elastic constants in VASP, 6 runs (100 atoms): 770 to 1,288 s each on 16 vCPUs (AMD EPYC, Intel Xeon).", "HSE06 levels in VASP, 4 runs (100 atoms): 75 to 284 s each on 16 vCPUs (AMD EPYC, Intel Xeon).", "r²SCAN optical spectrum in VASP, 4 runs (100 atoms): 307 to 609 s each on 16 vCPUs (AMD EPYC, Intel Xeon).", "r²SCAN response to a field in VASP, 3 runs (100 atoms): 1,778 to 2,788 s each on 16 vCPUs (AMD EPYC, Intel Xeon).", "r²SCAN+rVV10 force constants in VASP, 3 runs (100 atoms): 494 to 751 s each on 16 vCPUs (AMD EPYC, Intel Xeon)."]}